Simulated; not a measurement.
{"formula": "Y4Rh2CuGa", "space_group": "P4/mmm", "property": "optical response and colour of a metal", "method": {"name": "r²SCAN", "program": "dft", "known_error": "In our tests on 21 metals, its reflectance near 633 nm missed the measured one by 4 percentage points in the median, but by 19 to 28 in copper, TiN and AuAl₂, and in an earlier test by 38 in VN."}, "notes": ["The spectrum is that of independent particles, without local fields or spin–orbit coupling. The free electrons' damping isn't calculated, but taken as 0.1 eV. The transitions between bands are smeared by 0.1 eV, and their lifetimes, which would smooth peaks and dips, are left out.", "A reflectance is a flat surface's at normal incidence, and the colour is that of its mirror reflection in daylight. They and ε are means over polarisations. The film is free-standing and has that mean ε, and the sunlight is AM1.5G. The sphere is far smaller than the wavelength, and a value for a range is a mean over photon energy. The dip is the lowest clear local minimum from 390 to 750 nm, and its place is only rough.", "The lowest plasmon is taken as the first energy at which ε₁ rises through zero with an ε₂ under 2, or under 5 if that zero is sharp. The strongest peak of energy loss can lie far higher. Over 8 eV ε₁ often grazes zero, so the plasmon can be many eV wide, and another zero could have counted. Its energy hasn't been tested against measurement."], "values": {"unscreened_plasma_energy_of_free_electrons_eV": 4.87, "least_unscreened_plasma_energy_over_polarisations_eV": 4.74, "polarisation_of_plasmon_and_onset": "none, as they are those of the mean ε", "lowest_plasmon_eV": 12.18, "interband_onset_eV": null, "reflectance_percent": {"450 nm": 37, "550 nm": 35, "633 nm": 42, "650 nm": 44}, "permittivity_at_633_nm": {"ε1": -1.3, "ε2": 8.0}, "dip_in_reflectance": {"wavelength_nm": 550, "reflectance_percent": 35}, "interband_ε2": {"0.5 eV": 74, "0.75 eV": 32, "1 eV": 19, "1.25 eV": 13, "1.5 eV": 8.4, "2 eV": 7.6, "3 eV": 9.2, "5 eV": 11}, "plasmonic_quality_−ε1/ε2_at_633_nm": 0.16, "colour_CIELAB": {"L*": 67, "a*": 5, "b*": 0, "C*": 5}, "sunlight_absorbed_by_an_opaque_piece_percent": 42, "daylight_through_a_10_nm_film_percent": 46, "width_of_hyperbolic_range_eV": 0.0, "absorption_of_a_small_sphere_in_water_um2_per_um3": {"400 to 700 nm": 22, "700 to 1350 nm": 8.9}, "mean_interband_ε2_from_800_to_2500_nm": 25}, "structure": {"cell": {"a": 4.895, "c": 6.97}, "sites": [["Y", "4i", 0, 0.5, 0.2548], ["Rh", "1a", 0, 0, 0], ["Rh", "1d", 0.5, 0.5, 0.5], ["Cu", "1b", 0, 0, 0.5], ["Ga", "1c", 0.5, 0.5, 0]], "relaxed_in": "r²SCAN", "starting_structure": "a calculated one from the Open Quantum Materials Database"}, "ground_state": {"method": "r²SCAN", "program": "dft", "energy_above_hull_meV_per_atom": 68, "magnetic_order": "none"}, "notes_on_the_results": {"notes": ["The free electrons' plasma energy is 4.87 eV (4.9 across c and 4.7 along c). The mean ε₁ first rises through zero at 2.09 eV, but with an ε₂ of 7.7 that is too damped to count as a plasmon. The lowest zero that is sharp, or has little loss, is the plasmon at 12.18 eV.", "Up to 8 eV, the mean ε₂ of the transitions between bands has a local peak of 14 at 4.6 eV. It is already over 1 at 0.3 eV, the lowest energy that is looked at, so no onset is given. A clear window, in which it stays under 1 just above the plasmon, is looked for only where the plasmon lies under 5 eV.", "At 633 nm, depending on the polarisation, it reflects 44% across c and 38% along c, a contrast of 6 points.", "Between 0.5 and 5 eV, a small sphere of it in water absorbs with its most prominent peak at 1.84 eV, where its cross-section for each volume is 25 μm² per μm³ and ε is −3.1 + 6.5i for the polarisation that absorbs most. By 5 eV that cross-section has risen further, to 48. The sphere's plasmon needs ε₁ near −3.5 and a small ε₂.", "From 2.00 eV to 2.13 eV, ε₁ is negative for one polarisation and positive for another. But to count as hyperbolic it has to be larger in size than ε₂ in both, and no such range is 0.05 eV wide. Within that stretch it comes nearest at 2.05 eV, where ε is −1.1 + 8.2i across c and 0.82 + 7.0i along c."]}, "run_times": {"this_property": ["r²SCAN single point with independent-particle optics (8 atoms, 392 k-points, 196-point k-mesh for the optics, 135 bands, k·p interpolation between the k-points): 87 s on 4 vCPUs (AMD EPYC)."]}}